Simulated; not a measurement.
{"formula": "Au3In2Ge", "space_group": "Cmc2_1", "property": "Mössbauer parameters", "of": {"nucleus": "197Au"}, "method": {"name": "r²SCAN", "program": "dft", "known_error": "Those of linear gold(I) were 11 to 38% too small, and those of square-planar gold(III) up to 1.9 mm/s off, most of all where the measured one is near zero."}, "notes": ["Spin–orbit coupling is left out, which can move the gradients at and beside Au and In. In our tests it moved some heavy elements' by next to nothing, and Bi's in Bi₂Se₃ by over half.", "Where the asymmetry is near 1, the signs and Vzz's axis say little.", "The line was fitted to shifts from −1.47 to +2.45 mm/s, so one outside that range may be further off."], "values": {"sites": {"Au1": {"isomer_shift_mm_per_s": null, "quadrupole_splitting_mm_per_s": 0.84, "Vzz_1e21_V_per_m2": 7.43, "asymmetry": 0.62, "Vzz_axis": "towards a neighbouring Ge"}, "Au2": {"isomer_shift_mm_per_s": null, "quadrupole_splitting_mm_per_s": -1.42, "Vzz_1e21_V_per_m2": -11.9, "asymmetry": 0.91, "Vzz_axis": "towards a neighbouring Ge"}}}, "structure": {"cell": {"a": 15.908, "b": 5.654, "c": 5.61}, "sites": [["Au", "4a", 0, 0.2307, 0], ["Au", "8b", 0.1448, 0.2259, 0.3451], ["In", "8b", 0.1777, 0.2717, 0.8461], ["Ge", "4a", 0, 0.3007, 0.537]], "relaxed_in": "r²SCAN", "starting_structure": "a calculated one from the Alexandria database"}, "ground_state": {"method": "r²SCAN", "program": "dft", "energy_above_hull_meV_per_atom": 94, "magnetic_order": "none"}, "notes_on_the_results": {"notes": ["The parameters are for atoms at rest. Velocities are for the γ ray of 77.3 keV. The splitting has the sign of eQVzz, for the ground level's tabulated quadrupole moment Q of +547 mb (Stone, IAEA, INDC(NDS)-0833, 2021). A site's number counts its element's sites in the structure's order.", "At Au1 the isomer shift comes out as +3.38 mm/s.", "At Au2 the isomer shift comes out as +4.74 mm/s.", "By Löwdin's projections in the DFT code, Au1's d orbitals hold 9.63 electrons, and dxy + dx²−y² − (dxz + dyz)/2 − dz² is +0.02, with z along the axis of Vzz; Au2's d orbitals hold 9.63 electrons, and dxy + dx²−y² − (dxz + dyz)/2 − dz² is +0.05, with z along the axis of Vzz. These counts move charge from anions to cations, so they compare only between sites with like neighbours, and to about 0.03 electron. A positive imbalance makes Vzz more positive, but uneven p orbitals, which aren't counted, often outweigh it.", "The isomer shift is against a source in Pt, from the density at the nucleus by a straight line that is fitted to the measured shifts of 12 sites. It misses those by nearly a fifth of their range, so the shift isn't given as a value."]}, "run_times": {"this_property": ["r²SCAN single point with electric field gradients (12 atoms, 768 k-points): 94 s on 4 vCPUs (Intel Xeon).", "r²SCAN single point with electric field gradients on a coarser k-mesh as a check (12 atoms, 420 k-points): 73 s on 4 vCPUs (Intel Xeon).", "r²SCAN single point (12 atoms, 405 k-points): 53 s on 16 vCPUs (Intel Xeon).", "Together these used 25 vCPU-minutes."]}}